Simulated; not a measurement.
{"formula": "CsCr2Cl6", "space_group": "P-31m", "property": "Bader charges", "method": {"name": "r²SCAN+U+rVV10 (U = 1 eV on Cr), with Bader's analysis of the density", "program": "our DFT code", "known_error": "In our tests on over 100 crystals, our DFT code's and VASP's mean charges of an element differed by 0.01 e in the median, and by about 0.3 e at most, in perchlorates, where our DFT code's match a calculation with all the electrons."}, "notes": ["A Bader charge is not an oxidation state: in a salt it's usually smaller, and in an alloy it also counts how the atoms share the space.", "Our own script averages the atoms' charges, and gives any maximum of the density on a bond between two like atoms of a non-metal or metalloid to those atoms.", "The remaining notes are on the crystal's structure and ground state.", "In our tests on five chlorides and bromides, the gap in r²SCAN with a U was up to 1.5 eV too narrow.", "r²SCAN+U+rVV10 can choose the wrong magnetic order, or give one to a crystal that really has none."], "caution": "The crystal's structure or ground state is in some doubt; see the notes after the results.", "structure": {"cell": {"a": 6.302, "c": 7.761}, "sites": [["Cs", "1a", 0, 0, 0], ["Cr", "2d", "1/3", "2/3", 0.5], ["Cl", "6k", 0.368, 0, 0.3235]], "relaxed_in": "r²SCAN+U+rVV10 (U = 1 eV on Cr)", "starting_structure": "a calculated one from the Alexandria database"}, "values": {"mean_charges_e": {"Cs": 0.9, "Cr": 1.55, "Cl": -0.67}, "mean_basin_volumes_Å3": {"Cs": 38.6, "Cr": 10.1, "Cl": 30.1}}, "ground_state": {"method": "r²SCAN+U+rVV10", "program": "our DFT code", "energy_above_hull_meV_per_atom": 62, "magnetic_order": "ferromagnetic", "kind_of_order_is_decided_in_this_method": false}, "notes_on_the_results": {"notes": ["The basins leave out 10% of the cell, where the density is under 0.001 electrons per bohr³.", "The remaining notes are on the crystal's structure and ground state.", "The magnetic order is undecided, since the lowest states are too close to rank with confidence.", "In its magnetic order, a distortion strains the crystal by up to 1.4% and shifts atoms by up to 0.08 Å, which is averaged out in the structure that is given."]}, "run_times": {"this_property": ["Our DFT code, r²SCAN+U+rVV10 single point with Bader charges (9 atoms, 144 k-points, spin-polarised): 30 s on 16 vCPUs (Intel Xeon)."]}}